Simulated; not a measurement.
{"formula": "SmZrF7", "space_group": "P2_1/c", "property": "elastic stiffness", "method": {"name": "r²SCAN, from the stresses under strains of about 1% with the atoms relaxed, at 0 K", "program": "our DFT code", "known_error": "In our tests of r²SCAN on semiconductors and insulators without moments, the bulk modulus was typically 6% from the measured one (167 crystals), and the shear modulus 4%, mostly too high (57)."}, "notes": ["The constants are the independent ones, in Voigt's notation, with x along a and y in the plane of a and b.", "The first three moduli are a polycrystal's, as Hill's means of Reuss's and Voigt's bounds, and they give the sound speeds and the Debye temperature. The hydrostatic bulk modulus is a single crystal's, in the limit of zero pressure. The minimum conductivity is Cahill's estimate of what vibrations alone would carry in the same solid fully disordered, at high temperature, and isn't the crystal's.", "An elastically stable crystal can still have unstable vibrations.", "With 4f held in the core, any softening from those electrons' order or their response to a strain is left out. In our tests on 19 such crystals of trivalent lanthanides, eight of them elements, the bulk modulus was typically 4% from the measured one.", "The remaining notes are on the crystal's structure and ground state.", "Sm is calculated as trivalent, with its 4f electrons held in the core, so their moment and levels are left out. Its PAW file is pslibrary's, regenerated with an added f projector that was set by agreement with VASP.", "Sm's empty 4f level may really lie below the conduction band, and narrow the gap.", "The gap in r²SCAN is usually too narrow, unless a real 4f level lies inside it."], "caution": "Some of these results are doubtful; see the notes after them.", "values": {"bulk_modulus_GPa": 46.3, "shear_modulus_GPa": 31.1, "young_modulus_GPa": 76.2, "poisson_ratio": 0.23, "elastically_stable": true, "elastic_constants_GPa": {"C11": 87.4, "C12": 22.0, "C13": 36.7, "C22": 60.9, "C23": 37.8, "C33": 89.1, "C44": 61.4, "C55": 44.3, "C66": 35.3, "C15": 20.5, "C25": -17.3, "C35": 0.4, "C46": -22.7}, "density_g_per_cm3": 4.37, "hydrostatic_bulk_modulus_GPa": 44.8, "bulk_modulus_bounds_GPa": [44.8, 47.8], "shear_modulus_bounds_GPa": [24.5, 37.6], "universal_anisotropy_index": 2.7, "bulk_over_shear_modulus": 1.49, "young_moduli_along_x_y_z_GPa": [57.5, 34.7, 58.6], "linear_compressibilities_along_x_y_z_per_TPa": [6.47, 12.7, 3.18], "longitudinal_sound_speed_km_per_s": 4.48, "transverse_sound_speed_km_per_s": 2.67, "mean_sound_speed_km_per_s": 2.95, "debye_temperature_K": 350, "minimum_lattice_thermal_conductivity_W_per_m_K": 0.87}, "structure": {"cell": {"a": 9.145, "b": 5.727, "c": 12.311, "beta": 117.97}, "sites": [["Sm", "4e", 0.1862, 0.2423, 0.2663], ["Zr", "4e", 0.2731, 0.7451, 0.0441], ["F", "4e", 0.0253, 0.7391, 0.9428], ["F", "4e", 0.0339, 0.587, 0.733], ["F", "4e", 0.2554, 0.5418, 0.172], ["F", "4e", 0.2689, 0.02, 0.1444], ["F", "4e", 0.28, 0.0474, 0.4541], ["F", "4e", 0.2861, 0.5414, 0.4194], ["F", "4e", 0.4785, 0.2318, 0.3612]], "relaxed_in": "r²SCAN", "starting_structure": "a calculated one from the Materials Project"}, "ground_state": {"method": "r²SCAN", "program": "our DFT code", "energy_above_hull_meV_per_atom": 21, "magnetic_order_without_4f_moments": "none"}, "notes_on_the_results": {"notes": ["The crystal is so anisotropic that its polycrystal's shear modulus, and what follows from that, is only a rough guide."]}, "run_times": {"this_property": ["Our DFT code, r²SCAN relaxation in a fixed cell for the elastic constants, 9 runs (36 atoms, 36 k-points): from 12 s (3 steps) to 72 s (5 steps) on 16 vCPUs, summing to 7.2 min."]}}